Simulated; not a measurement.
{"formula": "ZrNb2P", "space_group": "Cmcm", "property": "plasma frequency and Fermi velocity", "method": {"name": "r²SCAN", "program": "Our DFT code and BoltzTraP2 26.3.1", "known_error": "In our tests on 28 metals, its plasma frequencies missed the measured ones by 13% in the median and were mostly too high, most of all in the magnets Fe and FeSn, at 1.7 and 2.6 times the measured."}, "notes": ["BoltzTraP2 interpolated the bands from 258 irreducible k-points. The sums over the Fermi surface are at 300 K, without spin–orbit coupling. The plasma frequency is Drude's, unscreened. All electrons are taken to have one mean free path λ, which isn't calculated. Correlations that make electrons heavier are left out."], "values": {"plasma_frequency_eV": 3.74, "rms_fermi_velocity_1e5_m_per_s": 4.86, "resistivity_times_mean_free_path_1e-16_ohm_m2": 18.1, "lowest_plasma_frequency_eV": 3.5, "highest_plasma_frequency_eV": 4.07, "resistivity_times_mean_free_path_along_best_axis_1e-16_ohm_m2": 16.6, "resistivity_times_mean_free_path_along_worst_axis_1e-16_ohm_m2": 19.2}, "structure": {"cell": {"a": 3.536, "b": 9.983, "c": 8.027}, "sites": [["Zr", "4c", 0, 0.0416, 0.25], ["Nb", "8f", 0, 0.3497, 0.0535], ["P", "4c", 0, 0.7549, 0.25]], "relaxed_in": "r²SCAN", "starting_structure": "a calculated one from the Alexandria database"}, "ground_state": {"method": "r²SCAN", "program": "our DFT code", "energy_above_hull_meV_per_atom": 31, "magnetic_order": "none"}, "repeats": [{"of": "a sum over the Fermi surface", "report": ["Fermi surface at 300 K, on the structure that our DFT code relaxed, by BoltzTraP2 on VASP's bands in r²SCAN without spin–orbit coupling.", "The plasma frequency is 4.07 eV along c, 3.63 along a and 3.50 along b, with a root mean square of 3.74. The root-mean-square velocity is 4.85 × 10⁵ m/s. On its own k-mesh and at 300 K, this sum has 0.40 states per eV and atom at the Fermi level.", "With one mean free path for all electrons, the resistivity times that path is 16.6 × 10⁻¹⁶ Ω m² along c, 18.6 along a and 19.2 along b, with a harmonic mean of 18.1.", "Each run chooses its own uniform k-mesh, which here has 1,500 points, so part of any difference from another run may be the mesh's."], "run_times": {"this_calculation": ["BoltzTraP2, band interpolation and Boltzmann transport, 2 runs (8 atoms): 5 s (6 bands, 120 irreducible k-points) and 5 s (5 bands, 258 irreducible k-points) on 4 vCPUs (AMD EPYC)."]}}], "notes_on_the_results": {"notes": ["The plasma frequency is 4.07 eV along c, 3.63 along a and 3.50 along b, with a root mean square of 3.74. On their own k-mesh, these sums have 0.40 states per eV and atom at the Fermi level.", "The resistivity times λ is 16.6 × 10⁻¹⁶ Ω m² along c, 18.6 along a and 19.2 along b, with a harmonic mean of 18.1."]}, "run_times": {"this_property": ["Our DFT code, r²SCAN single point with band energies (8 atoms, 324 k-points, bands at 120 k-points): 17 s on 4 vCPUs (AMD EPYC).", "Our DFT code, r²SCAN single point with band energies, 2 runs (8 atoms, 324 k-points): 6 s (bands at 258 k-points) and 11 s (bands at 320 k-points) on 16 vCPUs (AMD EPYC).", "BoltzTraP2, band interpolation and Boltzmann transport, 2 runs (8 atoms, 5 bands): 5 s (120 irreducible k-points) and 5 s (258 irreducible k-points) on 4 vCPUs (AMD EPYC).", "Together these used 6.3 vCPU-minutes."]}}